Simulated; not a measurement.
{"formula": "NaP15", "space_group": "P-1", "property": "point defect", "of": {"defect": "Se on P's site", "site": ["P", "2i", 0.1073, 0.9133, 0.3515]}, "method": {"name": "r²SCAN+rVV10 supercell at one k-point, searched from several starting structures in PBEsol, corrected for its size, and set against HSE06's band edges", "program": "VASP 6.6.1, with our DFT code for the band edges and the permittivity, and pydefect 0.10.1 for the correction"}, "notes": ["Only the nearest neighbours are listed, so longer bonds may be left out.", "The remaining notes are on the crystal's structure and ground state.", "The gap in r²SCAN+rVV10 is typically 20 to 30% too narrow, by our tests."], "caution": "Some of these results are doubtful; see the notes after them.", "values": {"host_band_gap_eV": 2.04, "stable_charges": [1, 0, -1], "transition_levels": [{"charges": "+1/0", "above_valence_band_eV": 1.48, "below_conduction_band_eV": 0.56}, {"charges": "0/-1", "above_valence_band_eV": 1.79, "below_conduction_band_eV": 0.25}], "formation_energy_with_fermi_level_at_valence_band_top_eV": {"+1": -0.51, "0": 0.97, "-1": 2.76}, "formation_energy_with_fermi_level_in_mid_gap_eV": 0.51, "growth_for_these_energies": {"favours_the_defect": "most", "chemical_potentials_from_elements_at_0_K_eV": {"Se": -0.57, "P": 0.0}, "in_equilibrium_with": ["elemental P", "solid Na₄P₂Se₆ from the Materials Project"]}, "unpaired_electrons": {"+1": 0, "0": 1, "-1": 0}, "capture_of_a_carrier": {"charge_before": 0, "captures": "hole", "zero_phonon_line_eV": 1.48, "relaxation_energy_eV": 0.53, "mean_phonon_energy_meV": 21, "huang_rhys_factor": 25.5, "classical_barrier_to_nonradiative_capture_eV": 0.42, "emission_peak_if_radiative_eV": 0.95, "emission_width_at_300_K_eV": 0.4}}, "structure": {"cell": {"a": 6.965, "b": 9.101, "c": 11.546, "alpha": 92.58, "beta": 100.03, "gamma": 106.96}, "sites": [["Na", "2i", 0.2109, 0.2113, 0.4985], ["P", "2i", 0.0122, 0.3392, 0.9037], ["P", "2i", 0.0221, 0.4446, 0.3361], ["P", "2i", 0.0193, 0.9013, 0.1614], ["P", "2i", 0.1073, 0.9133, 0.3515], ["P", "2i", 0.1054, 0.758, 0.7959], ["P", "2i", 0.2147, 0.5945, 0.2312], ["P", "2i", 0.2582, 0.4796, 0.6703], ["P", "2i", 0.2859, 0.8635, 0.6662], ["P", "2i", 0.3074, 0.9883, 0.0942], ["P", "2i", 0.3119, 0.4533, 0.8631], ["P", "2i", 0.3382, 0.6885, 0.9326], ["P", "2i", 0.3487, 0.8082, 0.3556], ["P", "2i", 0.3765, 0.2377, 0.1354], ["P", "2i", 0.4656, 0.0804, 0.7726], ["P", "2i", 0.4937, 0.7152, 0.6716]], "relaxed_in": "r²SCAN+rVV10", "starting_structure": "a calculated one from the Materials Project"}, "ground_state": {"method": "r²SCAN+rVV10", "program": "our DFT code", "energy_above_hull_meV_per_atom": 0, "magnetic_order": "none"}, "notes_on_the_results": {"notes": ["Charges from +1 to −1 were calculated, in a supercell of 64 atoms whose images lie 9.7 Å apart. There, at one mean-value k-point, away from Γ, VASP relaxed twelve defect structures with PBEsol, and then, with r²SCAN+rVV10, the best at each charge that the defect held. A relaxation stops, often at its first step in the second functional, once it is predicted to gain under 4 meV more in the first or 8 meV in the second, and that gain is counted. One that runs out of steps may have up to 50 meV left. The size correction (after Kumagai and Oba) uses a static permittivity of 7.7 to 11.4 by axis. Of three sites it is on the one that is lowest at a charge of +1, by 0.91 and 1.17 eV in PBEsol. Its other charges were started only there, and on another site its levels may differ. Of the 15 sites that P has, only three were calculated.", "Aligned by the mean electrostatic potential, HSE06's valence-band top lies 0.26 eV below r²SCAN+rVV10's, and its conduction-band bottom 0.24 eV above r²SCAN+rVV10's, whose gap is 1.54 eV with the supercell's settings. Unless it is said below, a deep level stays put while those edges move, so its depth changes by that edge's shift.", "At a charge of +1, it has 2 P at 2.29 Å, where P had 2 P at 2.16 Å. At a charge of 0, with one unpaired electron and 73% of the atoms' spin on one P and one Se, it has 1 P at 2.25 Å, where P had 2 P at 2.16 Å (of which 1 P is now 2.74 Å away), and lies 0.3 Å off the site. At a charge of −1, it has 1 P at 2.24 Å, where P had 2 P at 2.16 Å (of which 1 P is now 3.22 Å away), and lies 0.7 Å off the site.", "At a charge of 0 the defect can capture a hole from the valence-band top, which frees 1.48 eV. The atoms then move, by 3.2 amu^½ Å in mass-weighted distance, and give 0.53 eV to phonons, so the emission peaks at 0.95 eV. Of that relaxation, 0.02 eV is the correction for the cell's size, mostly for the ions' polarisation beyond it. The motion and its forces are only those within the cell. By the forces that set off that motion, the phonons' mean energy is 21 meV, and so the Huang–Rhys factor is 25. That makes the band 0.25 eV wide at half its height in the cold, and 0.40 eV at 300 K. The two states' parabolas cross 0.42 eV up, which is the classical barrier to capture without light. Any error in HSE06's gap passes into these energies. Stiff modes rule the phonons' mean energy, so the Huang–Rhys factor is a lower bound. In our tests in GaN, this method's emission peaks were 0.15 to 0.9 eV too low.", "With the Fermi level less than 0.51 eV above the valence-band top its energy is below zero, so it would form until it had pushed the Fermi level back."], "on_the_method": {"known_error": "Twenty donors' levels were 0.15 eV from measured ones on average, but the seven deeper than 0.1 eV were 0.4 off and the worst 1.4; formation energies were 0.5 eV off for Schottky and Frenkel pairs, nearly all in halides, and a like calculation of neutral oxygen vacancies was 0.8 eV off."}}, "run_times": {"this_property": ["Our DFT code, r²SCAN single point, 2 runs (32 atoms): 8 s (18 k-points) and 24 s (72 k-points) on 16 vCPUs (AMD EPYC).", "Our DFT code, r²SCAN single point with band energies, 3 runs (32 atoms, 18 k-points): from 15 s (bands at 30 k-points) to 31 s (bands at 96 k-points) on 16 vCPUs (AMD EPYC), summing to 71 s.", "Our DFT code, HSE06 single point with band energies (32 atoms, 18 k-points, bands at 5 k-points): 4.5 min on 32 vCPUs (Intel Xeon).", "Our DFT code, r²SCAN single point with band energies (32 atoms, 30 k-points, bands at 4 k-points): 16 s on 16 vCPUs (Intel Xeon).", "Our DFT code, r²SCAN DFPT Γ-point phonons, permittivity and Born charges with their ground state (32 atoms, 24 k-points, further k-points of its own for the field's response): 4.3 min on 16 vCPUs (Intel Xeon).", "pydefect, finite-size charge corrections, 13 runs: 2 to 3 s each on 4 vCPUs (AMD EPYC), summing to 32 s.", "Its runs, timed or not, include those on the perfect crystal, and any on an element, but not those behind its hull of competing phases."]}}